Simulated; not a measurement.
{"formula": "AgInSe2", "space_group": "I-42d", "property": "an insulator's band gap by Slater's half-occupation idea, a semilocal stand-in for GW", "method": {"name": "the DFT-1/2 method, starting from the crystal as relaxed in r²SCAN+rVV10", "program": "VASP 6.6.1; Quantum ESPRESSO 7.5 for the free atoms' tabulated potentials", "run_in": "PBEsol-1/2", "in_general": "Ferreira, Marques and Teles's method (2008) adds to PBEsol the change in an atom's potential on losing half an electron, cut off to give the widest gap. It is self-consistent, without spin–orbit coupling. Against Tran and Blaha's measured gaps (2017), ours average 0.3 eV too wide for 32 semiconductors (at worst 1.0), and too narrow for five wide-gap oxides (0.5), seven wide-gap halides (1.0), and copper(I) oxide and halides (0.9). Quantum ESPRESSO's atomic code gives that change in the potential, and VASP the levels. Our own scripts trim the change, add it to the PAW data, choose the shells and radii, and find the band edges.", "caveats": ["Its base functional and its rule for d shells were kept here partly because the alternatives overshot measured gaps further, and this crystal may have been among those compared."]}, "values": {"band_gap_in_PBEsol-1/2_in_eV": 1.23, "excess_of_the_least_direct_gap_over_the_band_gap_in_PBEsol-1/2_in_eV": 0}, "structure": {"cell": {"a": 6.124, "c": 11.774}, "sites": [["Ag", "4a", 0, 0, 0], ["In", "4b", 0, 0, 0.5], ["Se", "8d", 0.2556, 0.25, 0.125]], "relaxed_in": "r²SCAN+rVV10", "starting_structure": "a measured one from the Crystallography Open Database"}, "notes_on_the_results": {"notes": ["Band gap in PBEsol-1/2, by VASP, on the structure that r²SCAN+rVV10 gave: 1.23 eV, direct, at Γ.", "In plain PBEsol, the valence top's projection on the atoms' orbitals is 48% Se p, 24% Ag d and 11% Se s. Ag 4d came to hold a quarter of it once another shell had been corrected. Half an electron was taken from each of Se 4p and Ag 4d.", "The radii were scanned on a coarser k-mesh, where plain PBEsol gives a gap of 0.11 eV. With Se 4p's potential cut off at 1.72, 2.01 and 2.35 Å, the gap is 1.09, 1.23 and 1.09 eV, against 0.21 without it, so 2.01 Å was taken. With Ag 4d's potential cut off at 1.08, 1.27 and 1.48 Å, the gap is 1.17, 1.23 and 1.18 eV, against 0.57 without it, so 1.27 Å was taken.", "With the correction, the projection is 61% Se p and 34% Ag d at the valence top, and 45% In s, 29% Se s and 16% Se p at the conduction bottom. Only 60% of the bottom projects on the atoms' orbitals, so much of it lies outside their spheres, which those shares don't show.", "Band gap in r²SCAN+rVV10 itself, by our DFT code in the ground state: 0.36 eV, direct, at Γ."]}, "run_times": {"this_calculation": ["VASP, PBEsol-1/2 ground state and band-edge search, with the coarser runs that choose the correction (8 atoms, 5×5×5 k-mesh): 4.2 min on 16 vCPUs (AMD EPYC)."]}}